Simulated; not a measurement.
{"formula": "CaYAgGe", "space_group": "F-43m", "property": "orbital make-up of the electronic states", "method": {"name": "r²SCAN, with Löwdin's projections of the states", "program": "our DFT code", "known_error": "In our tests on 61 crystals, our DFT code and VASP agreed within 0.05 eV on a centre and 1 point on a share nine times in ten, but another choice of orbitals often changes a share by 10 to 60% of itself, and typically moves a centre by 0.1 eV, or by 0.3 for an early metal's d and 0.7 for a metal's p."}, "notes": ["Our DFT code projects the states on free atoms' orbitals, made orthogonal by Löwdin's method, and our own script averages over energy, so counts and shares are approximate.", "A shell's centre is the mean energy of the middle 80% of its filled states, over all its element's atoms, and its marks are the means around their 10% and 90% points. Its count includes its share of the bonds, so a formally empty shell has one too.", "Energies are from the Fermi level, and states are counted down to −12 eV, or −17 for Y 4d, Ge 4s and Ge 4p. A shell may have gaps between its marks, so its centre is a mean and needn't be a level. Weight in a distant band can pull a mark far out, and the centre too.", "Densities of states are of both spins, and are converged to about 5%, except beside narrow peaks and in dips. Those at the Fermi level are averaged over about 0.1 eV, so beside a steep edge they take in its tail.", "The rest of the states lies in shells that aren't named, such as most elements' outer s, or in no orbital, as between the atoms. Most metals' empty p shells aren't projected on, so their neighbours' counts and shares take in part of that weight.", "The empty d shell of Ca is projected on for the shares, and not for the counts.", "The d shells of Ca and Y are wide enough to take in part of the neighbours' states, so their weight in the filled states and at the Fermi level can be too high."], "structure": {"cell": {"a": 7.203}, "sites": [["Ca", "4a", 0, 0, 0], ["Y", "4b", 0.5, 0.5, 0.5], ["Ag", "4c", 0.25, 0.25, 0.25], ["Ge", "4d", 0.75, 0.75, 0.75]], "relaxed_in": "r²SCAN", "starting_structure": "a calculated one from the Alexandria database"}, "values": {"filled_shells": {"Y 4d": {"electrons_per_atom": 2.2, "centre_eV": -2.55, "lower_mark_eV": -6.6, "upper_mark_eV": -0.7}, "Ag 4d": {"electrons_per_atom": 9.8, "centre_eV": -5.55, "lower_mark_eV": -5.7, "upper_mark_eV": -5.3}, "Ge 4s": {"electrons_per_atom": 1.6, "centre_eV": -8.7, "lower_mark_eV": -9.1, "upper_mark_eV": -6.0}, "Ge 4p": {"electrons_per_atom": 3.6, "centre_eV": -2.41, "lower_mark_eV": -4.6, "upper_mark_eV": -1.3}}, "states_at_the_fermi_level_per_eV_per_atom": 0.34, "mean_states_per_eV_per_atom_in_ranges_from_the_fermi_level": {"−1.5 to 0 eV": 0.27, "−0.3 to 0 eV": 0.2, "0 to 0.3 eV": 0.54, "0 to 1.5 eV": 0.85}, "shares_at_the_fermi_level_percent": {"Y 4d": 48, "Ca 3d": 24, "Ge 4p": 8, "Ge 4s": 2, "Ag 4d": 1, "the rest": 16}, "states_at_the_fermi_level_per_eV_per_atom_of_its_element": {"Ca 3d": 0.32, "Y 4d": 0.65, "Ag 4d": 0.02, "Ge 4s": 0.027, "Ge 4p": 0.11}}, "ground_state": {"method": "r²SCAN", "program": "our DFT code", "energy_above_hull_meV_per_atom": 109, "magnetic_order": "none"}, "notes_on_the_results": {"notes": ["Within 1.5 eV of the Fermi level the density of states, per eV and atom and averaged over about 0.1 eV, is highest (1.38) at +0.95 eV. Within 1.5 eV of the Fermi level it is lowest (0.17) at −0.50 eV."]}, "run_times": {"this_property": ["Our DFT code, r²SCAN single point with density of states, 2 runs (4 atoms, 9×9×9 k-mesh, 16×16×16 k-mesh for the density of states): 19 s each on 4 vCPUs (AMD EPYC).", "Of these, the runs added for the analysis of the shells (methods run: r²SCAN) used 76 vCPU-seconds.", "Of these, the runs added for the analysis of the Fermi level (methods run: r²SCAN) used 76 vCPU-seconds.", "A calculation may also rest on runs that weren't added for it."]}}